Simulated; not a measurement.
{"formula": "LiEuO2", "space_group": "Pnma", "property": "phonon spectrum", "method": {"name": "harmonic phonons by finite displacements in r²SCAN", "program": "The DFT code for the forces and phonopy 4.13 for the interpolation, with our own scripts for the force constants and sums", "known_error": "In our tests of r²SCAN on magnetic insulators, mostly with a U, the highest optical frequency at Γ, without any longitudinal shift, was typically 1% from the measured one and at worst 35% (17 crystals), and the entropy, which lacks the spins' part, up to 22% too low (4)."}, "notes": ["The force constants are from frozen waves at 8 distinct wavevectors, on a superlattice that is at least 6 Å across. The softest waves were calculated again with more k-points.", "On a superlattice under 10 Å across the displacements may be off by 5% or more, since it has few of the long waves on which they rest.", "The sums over the modes are given whether or not the crystal survives to each temperature, and leave out anharmonicity, thermal expansion and the spins' part.", "An instability between the calculated wavevectors could be missed, as could a weak one to a uniform strain.", "The Debye temperature is that of a Debye spectrum with the same mean frequency, and can lie far from the usual one, which rests on the sound waves.", "The dispersion's lines are in the reciprocal axes of the conventional cell, and run from Γ up to the wave that doubles the primitive cell. A point with * is interpolated, which is least sure for the lowest branches, and can make a real mode imaginary. On a superlattice under 10 Å across, a low mode with * can be off by half or more, as one was in our test of HfVGe. Without the LO–TO splitting, its longitudinal modes may be too low at ζ = 0, and any interpolated point is less sure.", "Wavevectors q are in the reciprocal axes of the conventional cell.", "The remaining notes are on the crystal's structure and ground state.", "A real form can lie above another if it is made at high pressure or temperature. DFT can also misrank two forms, as r²SCAN puts rutile above anatase, and hcp Co above bcc.", "r²SCAN puts Eu's filled 4f levels too high, which narrows the gap of a compound of divalent Eu or closes it, and its volume can be 5% too small. It also binds trivalent Eu too weakly, by about 0.6 eV for each Eu atom beyond its usual error, in our test against measurement.", "Beside the open 4f shell of trivalent Ce, Eu or Yb, the gap in r²SCAN usually opens at the 4f levels, and was 4 to 8 times too narrow in our tests on five oxides.", "r²SCAN can choose the wrong magnetic order, or give one to a crystal that really has none."], "caution": "Some of these results are doubtful; see the notes after them.", "structure": {"cell": {"a": 11.36, "b": 3.462, "c": 5.342}, "sites": [["Li", "4c", 0.0643, 0.25, 0.097], ["Eu", "4c", 0.3598, 0.25, 0.0466], ["O", "4c", 0.0289, 0.25, 0.7479], ["O", "4c", 0.1996, 0.25, 0.3045]], "relaxed_in": "r²SCAN", "starting_structure": "a calculated one from the Materials Project"}, "values": {"has_imaginary_modes": false, "highest_frequency_cm-1": 617, "optical_frequencies_at_gamma_cm-1": [55, 74, 77, 92, 107, 117, 132, 140, 147, 182, 184, 203, 214, 230, 230, 248, 248, 249, 292, 295, 296, 306, 308, 315, 316, 324, 330, 346, 347, 350, 359, 365, 365, 406, 416, 436, 467, 469, 476, 506, 517, 571, 581, 612, 617], "frequencies_at_zone_boundary_cm-1": {"q = (1/2, 0, 0)": [35, 35, 46, 46, 72, 72, 87, 87, 129, 129, 141, 141, 182, 182, 225, 225, 230, 230, 248, 248, 271, 271, 302, 302, 309, 309, 311, 311, 325, 325, 344, 344, 360, 360, 362, 362, 407, 407, 458, 458, 470, 470, 512, 512, 576, 576, 614, 614], "q = (0, 0, 1/2)": [62, 62, 71, 71, 81, 81, 99, 99, 111, 111, 156, 156, 188, 188, 215, 215, 225, 225, 250, 250, 255, 255, 280, 280, 301, 301, 304, 304, 323, 323, 342, 342, 363, 363, 380, 380, 399, 399, 464, 464, 494, 494, 505, 505, 604, 604, 612, 612], "q = (1/2, 0, 1/2)": [62, 62, 70, 70, 81, 81, 85, 85, 137, 137, 141, 141, 188, 188, 218, 218, 225, 225, 251, 251, 255, 255, 279, 279, 300, 300, 304, 304, 323, 323, 346, 346, 363, 363, 375, 375, 398, 398, 469, 469, 496, 496, 499, 499, 606, 606, 611, 611], "q = (0, 1/2, 1/2)": [84, 84, 87, 87, 96, 96, 111, 111, 181, 181, 186, 186, 200, 200, 205, 205, 247, 247, 251, 251, 275, 275, 283, 283, 319, 319, 334, 334, 339, 339, 339, 339, 371, 371, 407, 407, 452, 452, 465, 465, 478, 478, 502, 502, 597, 597, 600, 600], "q = (1/2, 1/2, 1/2)": [85, 85, 85, 85, 104, 104, 104, 104, 182, 182, 182, 182, 204, 204, 204, 204, 249, 249, 249, 249, 281, 281, 281, 281, 323, 323, 323, 323, 340, 340, 340, 340, 388, 388, 388, 388, 458, 458, 458, 458, 493, 493, 493, 493, 598, 598, 598, 598], "q = (0, 1/2, 0)": [97, 97, 98, 98, 103, 103, 115, 115, 167, 167, 183, 183, 202, 202, 219, 219, 232, 232, 249, 249, 301, 301, 304, 304, 316, 316, 322, 322, 337, 337, 366, 366, 382, 382, 396, 396, 436, 436, 447, 447, 491, 491, 500, 500, 590, 590, 597, 597], "q = (1/2, 1/2, 0)": [98, 98, 98, 98, 110, 110, 110, 110, 173, 173, 173, 173, 218, 218, 218, 218, 235, 235, 235, 235, 300, 300, 300, 300, 323, 323, 323, 323, 348, 348, 348, 348, 392, 392, 392, 392, 440, 440, 440, 440, 496, 496, 496, 496, 594, 594, 594, 594]}, "dispersion_cm-1": {"(ζ, 0, 0)": {"ζ = 0": [0, 0, 0, 55, 74, 77, 92, 107, 117, 132, 140, 147, 182, 184, 203, 214, 230, 230, 248, 248, 249, 292, 295, 296, 306, 308, 315, 316, 324, 330, 346, 347, 350, 359, 365, 365, 406, 416, 436, 467, 469, 476, 506, 517, 571, 581, 612, 617], "ζ = 1/4*": [18, 24, 37, 49, 65, 81, 91, 101, 116, 136, 139, 144, 182, 183, 218, 218, 230, 230, 248, 249, 253, 284, 297, 300, 307, 309, 311, 320, 320, 329, 345, 346, 354, 360, 364, 364, 406, 411, 444, 466, 469, 473, 508, 515, 573, 580, 612, 616], "ζ = 1/2": [35, 35, 46, 46, 72, 72, 87, 87, 129, 129, 141, 141, 182, 182, 225, 225, 230, 230, 248, 248, 271, 271, 302, 302, 309, 309, 311, 311, 325, 325, 344, 344, 360, 360, 362, 362, 407, 407, 458, 458, 470, 470, 512, 512, 576, 576, 614, 614]}, "(0, ζ, 0)": {"ζ = 0": [0, 0, 0, 55, 74, 77, 92, 107, 117, 132, 140, 147, 182, 184, 203, 214, 230, 230, 248, 248, 249, 292, 295, 296, 306, 308, 315, 316, 324, 330, 346, 347, 350, 359, 365, 365, 406, 416, 436, 467, 469, 476, 506, 517, 571, 581, 612, 617], "ζ = 1/4*": [54, 63, 63, 84, 98, 116, 118, 124, 143, 149, 155, 169, 191, 197, 216, 218, 245, 247, 253, 264, 278, 280, 284, 292, 294, 316, 322, 340, 344, 352, 353, 357, 374, 379, 385, 388, 406, 431, 440, 464, 465, 481, 482, 492, 576, 585, 604, 609], "ζ = 1/2": [97, 97, 98, 98, 103, 103, 115, 115, 167, 167, 183, 183, 202, 202, 219, 219, 232, 232, 249, 249, 301, 301, 304, 304, 316, 316, 322, 322, 337, 337, 366, 366, 382, 382, 396, 396, 436, 436, 447, 447, 491, 491, 500, 500, 590, 590, 597, 597]}, "(0, 0, ζ)": {"ζ = 0": [0, 0, 0, 55, 74, 77, 92, 107, 117, 132, 140, 147, 182, 184, 203, 214, 230, 230, 248, 248, 249, 292, 295, 296, 306, 308, 315, 316, 324, 330, 346, 347, 350, 359, 365, 365, 406, 416, 436, 467, 469, 476, 506, 517, 571, 581, 612, 617], "ζ = 1/4*": [38, 45, 59, 65, 78, 80, 90, 96, 114, 126, 149, 150, 184, 186, 212, 215, 228, 228, 248, 251, 253, 263, 285, 290, 304, 311, 316, 318, 323, 328, 336, 341, 360, 365, 373, 380, 383, 411, 431, 478, 481, 497, 503, 506, 587, 596, 610, 616], "ζ = 1/2": [62, 62, 71, 71, 81, 81, 99, 99, 111, 111, 156, 156, 188, 188, 215, 215, 225, 225, 250, 250, 255, 255, 280, 280, 301, 301, 304, 304, 323, 323, 342, 342, 363, 363, 380, 380, 399, 399, 464, 464, 494, 494, 505, 505, 604, 604, 612, 612]}}, "density_of_states": {"bin_width_cm-1": 40, "percent_of_modes": [0, 6, 9, 6, 6, 9, 8, 10, 11, 9, 4, 7, 6, 0, 5, 4]}, "mean_frequency_cm-1": 302, "mean_frequency_by_element_cm-1": {"Li": 400, "Eu": 133, "O": 338}, "debye_temperature_of_the_mean_frequency_K": 580, "widest_gap_cm-1": 54, "branch_groups": [{"branches": 44, "range_cm-1": [0, 517], "kinetic_energy_percent": {"O": 53, "Eu": 27, "Li": 19}}, {"branches": 4, "range_cm-1": [571, 617], "kinetic_energy_percent": {"Li": 87, "O": 12}}], "zero_point_energy_meV_per_atom": 56.2, "vibrational_free_energy_meV_per_atom": {"50 K": 56, "100 K": 54, "200 K": 44, "298 K": 25, "600 K": -71, "1000 K": -255}, "vibrational_entropy_J_per_K_mol_atoms": {"50 K": 1.7, "100 K": 5.7, "200 K": 14.6, "298 K": 22.1, "600 K": 37.7, "1000 K": 50.0}, "isochoric_heat_capacity_J_per_K_mol_atoms": {"50 K": 3.4, "100 K": 8.9, "200 K": 16.8, "298 K": 20.5, "600 K": 23.6, "1000 K": 24.5}, "isochoric_specific_heat_at_298_K_J_per_g_K": 0.429, "mean_on_site_force_constant_N_per_m": {"Li": 75, "Eu": 209, "O": 118}, "rms_displacement_along_one_axis_at_298_K_Å": {"Li": 0.129, "Eu": 0.075, "O": 0.091}, "rms_displacement_along_one_axis_at_0_K_Å": {"Li": 0.087, "Eu": 0.033, "O": 0.06}, "rms_displacement_by_axis_at_298_K_Å": {"Li": {"a": 0.114, "b": 0.167, "c": 0.097}, "Eu": {"a": 0.079, "b": 0.067, "c": 0.08}, "O": {"a": 0.096, "b": 0.091, "c": 0.087}}}, "ground_state": {"method": "r²SCAN", "program": "dft", "energy_above_hull_meV_per_atom": 15, "magnetic_order": "ferromagnetic"}, "notes_on_the_results": {"notes": ["With so small a gap the electrons are smeared by 0.15 eV, as a metal's are, which can put some of them across it.", "The band gap in r²SCAN is too small for Born charges, so the LO–TO splitting is left out near Γ, and the top of each band of modes may be too low. So may the highest frequency, and any gap between the bands may be too wide or not be real.", "The zone's boundary is listed only where a wave doubles the cell. The softest mode there has 81% of its kinetic energy on Eu and 15% on O, and moves the atoms mostly along b.", "The forces are those of its calculated ferromagnetic order at 0 K.", "The remaining notes are on the crystal's structure and ground state.", "Another structure of this formula, one built by analogy in space group P2_1/c, lies 8 meV per atom below the crystal.", "Its Eu has a moment of about 6 μB, which marks it as trivalent, or nearly so. The real trivalent ion has no moment in its ground state, since its orbital moment, which is left out here, cancels its spin. r²SCAN also puts its one empty majority-spin 4f level at or just above the Fermi level, which closes any real gap or makes it far too narrow."]}, "run_times": {"this_property": ["r²SCAN single point, 74 runs (spin-polarised): from 31 s (16 atoms, 192 k-points) to 12 min (32 atoms, 256 k-points) on 16 vCPUs (Intel Xeon), summing to 3.7 h.", "phonopy, phonon spectrum and thermal properties from given force constants (16 atoms): 2 s on 4 vCPUs (AMD EPYC).", "phonopy, phonon density of states from given force constants (16 atoms): 1 s on 4 vCPUs (AMD EPYC).", "phonopy, phonon dispersion from given force constants (16 atoms): 1 s on 4 vCPUs (AMD EPYC).", "Together these used 60 vCPU-hours."]}}